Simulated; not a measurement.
{"formula": "Mg2V2O7", "space_group": "P2_1/c", "property": "electronic permittivity and Born charges", "method": {"name": "HSE06 perturbation theory, with the ions held, on the structure from r²SCAN", "program": "dft", "known_error": "In our tests of HSE06 on 19 crystals without moments, the electronic permittivity was typically 2% from the measured one, and at worst 35% too low."}, "notes": ["The indices and the reflectance, at normal incidence, hold well below the gap and above the vibrations, and the polarisability is by Clausius and Mossotti's relation. A single permittivity is a mean over directions, and the single index and the reflectance follow from the mean electronic permittivity. The principal indices are listed lowest first, and the birefringence is their spread.", "Tensors have x along a and y in the plane of a and b, and a Born tensor is that of the atom at its site's listed position, with a row for each direction of the field. An element's sites are numbered in the structure's order.", "The structure's stability wasn't tested in HSE06.", "The remaining notes are on the crystal's structure and ground state.", "In our tests on thirteen oxides of pentavalent V, the gap in r²SCAN was from 13% narrower than the measured one to 30% wider, and more often wider."], "structure": {"cell": {"a": 6.602, "b": 8.388, "c": 9.457, "beta": 100.71}, "sites": [["Mg", "4e", 0.1469, 0.1215, 0.4637], ["Mg", "4e", 0.3077, 0.1105, 0.1811], ["V", "4e", 0.1931, 0.02, 0.8143], ["V", "4e", 0.3595, 0.7419, 0.0308], ["O", "4e", 0.0288, 0.0781, 0.2472], ["O", "4e", 0.149, 0.6216, 0.9956], ["O", "4e", 0.1718, 0.1309, 0.9598], ["O", "4e", 0.2519, 0.1406, 0.6845], ["O", "4e", 0.3226, 0.6278, 0.652], ["O", "4e", 0.3917, 0.6297, 0.3767], ["O", "4e", 0.4295, 0.1307, 0.399]], "relaxed_in": "r²SCAN", "starting_structure": "a measured one from the Crystallography Open Database"}, "values": {"electronic_permittivity": 3.42, "refractive_index": 1.85, "principal_refractive_indices": [1.784, 1.878, 1.887], "birefringence": 0.103, "reflectance_below_the_gap": 0.089, "electronic_polarisability_Å3_per_formula_unit": 13.7, "electronic_permittivity_tensor": [[3.34, 0, 0.17], [0, 3.56, 0], [0.17, 0, 3.38]], "born_charges_e": [{"site": "Mg1", "mean": 2.6, "tensor": [[2.67, -0.16, 0], [0.01, 2.61, -0.13], [0.3, -0.32, 2.53]]}, {"site": "Mg2", "mean": 2.56, "tensor": [[2.67, -0.22, 0.07], [0.19, 2.55, 0.57], [0.11, 0.78, 2.47]]}, {"site": "V1", "mean": 3.75, "tensor": [[3.36, 0.25, 0.16], [-0.09, 3.92, -0.14], [0.5, -0.35, 3.97]]}, {"site": "V2", "mean": 3.66, "tensor": [[3.47, -0.2, 0.58], [0.24, 4.23, -0.43], [0.15, -0.48, 3.28]]}, {"site": "O1", "mean": -1.81, "tensor": [[-2.57, -0.78, -0.69], [-0.88, -1.46, -0.55], [-0.77, -0.52, -1.39]]}, {"site": "O2", "mean": -1.84, "tensor": [[-2.31, -1.16, -0.24], [-1.29, -2.05, -0.2], [-0.33, -0.24, -1.15]]}, {"site": "O3", "mean": -1.71, "tensor": [[-1.07, 0.25, 0.17], [0.3, -1.73, -0.9], [0.19, -1.03, -2.33]]}, {"site": "O4", "mean": -1.89, "tensor": [[-1.22, -0.53, 0.65], [-0.49, -2.07, 1.11], [0.46, 1.19, -2.39]]}, {"site": "O5", "mean": -1.4, "tensor": [[-0.83, -0.2, 0.21], [-0.27, -1.96, 0.84], [0.3, 0.69, -1.4]]}, {"site": "O6", "mean": -2.02, "tensor": [[-1.54, -0.66, -0.28], [-0.56, -2.4, -1.39], [-0.27, -1.32, -2.12]]}, {"site": "O7", "mean": -1.91, "tensor": [[-2.62, -0.9, -0.64], [-1.05, -1.66, -0.54], [-0.64, -0.49, -1.45]]}]}, "ground_state": {"method": "r²SCAN", "program": "dft", "energy_above_hull_meV_per_atom": 0, "magnetic_order": "none"}, "run_times": {"this_property": ["HSE06 single point (44 atoms, 6 k-points): 35 s on 16 vCPUs (AMD EPYC).", "HSE06 DFPT permittivity and Born charges with their ground state (44 atoms, 6 k-points): 15 min on 16 vCPUs (AMD EPYC).", "Together these used 4.1 vCPU-hours."]}}